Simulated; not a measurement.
{"formula": "HoPdGa2", "space_group": "Cmcm", "property": "Bader charges", "method": {"name": "r²SCAN, with Bader's analysis of the density", "program": "our DFT code", "known_error": "In our tests on ten compounds of lanthanides with 4f in the core, our DFT code's charge on the lanthanide was 0.03 to 0.08 e higher than VASP's, and no other element's differed by more."}, "notes": ["A Bader charge is not an oxidation state: in a salt it's usually smaller, and in an alloy it also counts how the atoms share the space.", "Our own script averages the atoms' charges, and gives any maximum of the density on a bond between two like atoms of a non-metal or metalloid to those atoms.", "Electrons between the atoms, as in an electride, count as an atom's unless the density has a maximum there.", "The remaining notes are on the crystal's structure and ground state.", "Ho is calculated as trivalent, with its 4f electrons held in the core, so their moment and levels are left out. Its PAW file is pslibrary's, regenerated with an added f projector that was set by agreement with VASP."], "structure": {"cell": {"a": 4.393, "b": 10.035, "c": 6.55}, "sites": [["Ho", "4c", 0, 0.089, 0.25], ["Pd", "4c", 0, 0.7995, 0.25], ["Ga", "8f", 0, 0.373, 0.054]], "relaxed_in": "r²SCAN", "starting_structure": "a calculated one from the Materials Project"}, "values": {"mean_charges_e": {"Ho": 1.59, "Pd": -1.15, "Ga": -0.22}, "mean_basin_volumes_Å3": {"Ho": 16.1, "Pd": 21.1, "Ga": 17.5}}, "ground_state": {"method": "r²SCAN", "program": "our DFT code", "energy_above_hull_meV_per_atom": 0, "magnetic_order_without_4f_moments": "none"}, "run_times": {"this_property": ["Our DFT code, r²SCAN single point with Bader charges (8 atoms, 600 k-points): 34 s on 4 vCPUs (AMD EPYC)."]}}